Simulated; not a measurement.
{"formula": "MnSi2", "space_group": "P4/mmm", "property": "electric field gradients and quadrupole couplings", "method": {"name": "r²SCAN", "program": "dft", "known_error": "In our tests on 74 crystals, none a known magnet or with a U, 83 quadrupole couplings lay typically 10% from the measured ones, but small ones can be far off, and in four salts with nearly degenerate d orbitals Fe's Mössbauer splittings were mostly 1.6 to 3 times too large."}, "notes": ["The gradients are for atoms at rest. Vzz is the tensor's principal value of largest size. A coupling is the size of eQVzz/h, for the isotope's tabulated quadrupole moment Q (Stone, IAEA, INDC(NDS)-0833, 2021).", "The gradients are those of the magnetic state, whose order, uneven filling of the orbitals or slight distortion can give a site a gradient or an asymmetry that the structure's symmetry forbids. Where it makes a site's atoms differ, the largest is given. An NQR line leaves out the hyperfine field of that order, which would split it.", "The remaining notes are on the crystal's structure and ground state.", "r²SCAN can give a metal moments that are too large, or that the real one lacks, and can choose the wrong order."], "caution": "Some of these results are doubtful; see the notes after them.", "structure": {"cell": {"a": 2.738, "c": 5.118}, "sites": [["Mn", "1a", 0, 0, 0], ["Si", "2h", 0.5, 0.5, 0.2701]], "relaxed_in": "r²SCAN", "starting_structure": "a calculated one from the Alexandria database"}, "values": {"sites": {"Mn": {"Vzz_1e21_V_per_m2": -0.44, "asymmetry": 0.0, "Vzz_axis": "along c", "isotope": "55Mn", "quadrupole_coupling_size_MHz": 3.49, "highest_NQR_line_MHz": 1.05}, "Si": {"Vzz_1e21_V_per_m2": -2.9, "asymmetry": 0.0}}}, "ground_state": {"method": "r²SCAN", "program": "dft", "energy_above_hull_meV_per_atom": 44, "magnetic_order": "antiferromagnetic"}, "notes_on_the_results": {"notes": ["By Löwdin's projections, Mn's d orbitals hold 6.24 electrons, and dxy + dx²−y² − (dxz + dyz)/2 − dz² is −0.09, with z along the axis of Vzz. These counts move charge from anions to cations, so they compare only between sites with like neighbours, and to about 0.03 electron. A positive imbalance makes Vzz more positive, but uneven p orbitals, which aren't counted, often outweigh it.", "At Si, a coarser mesh of k-points may change the gradient by up to a quarter, or by 0.04 × 10²¹ V/m² where it is small."]}, "run_times": {"this_property": ["r²SCAN single point with electric field gradients, 2 runs (6 atoms, spin-polarised): 14 s (2,592 k-points) and 24 s (5,120 k-points) on 16 vCPUs (AMD EPYC).", "r²SCAN single point (6 atoms, 1,176 k-points, spin-polarised): 20 s on 4 vCPUs (AMD EPYC).", "Together these used 11 vCPU-minutes."]}}